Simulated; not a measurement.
{"formula": "ScIr4B4", "space_group": "P4_2/nmc", "property": "Bader charges", "method": {"name": "r²SCAN, with Bader's analysis of the density", "program": "our DFT code", "known_error": "In our tests on over 100 crystals, our DFT code's and VASP's mean charges of an element differed by 0.01 e in the median, and by about 0.3 e at most, in perchlorates, where our DFT code's match a calculation with all the electrons."}, "notes": ["A Bader charge is not an oxidation state: in a salt it's usually smaller, and in an alloy it also counts how the atoms share the space.", "Our own script averages the atoms' charges, and gives any maximum of the density on a bond between two like atoms of a non-metal or metalloid to those atoms.", "Electrons between the atoms, as in an electride, count as an atom's unless the density has a maximum there.", "The values leave out spin–orbit coupling."], "caution": "The crystal's structure or ground state is in some doubt; see the notes after the results.", "values": {"mean_charges_e": {"Sc": 1.74, "Ir": -0.53, "B": 0.09}, "mean_basin_volumes_Å3": {"Sc": 10.4, "Ir": 16.6, "B": 6.9}}, "structure": {"origin_choice": 2, "cell": {"a": 5.344, "c": 7.303}, "sites": [["Sc", "2a", 0.75, 0.25, 0.75], ["Ir", "8g", 0.25, 0.5018, 0.6019], ["B", "8g", 0.25, 0.0765, 0.9009]], "relaxed_in": "r²SCAN", "starting_structure": "a calculated one from the Alexandria database"}, "ground_state": {"method": "r²SCAN", "program": "our DFT code", "energy_above_hull_meV_per_atom": 91, "magnetic_order": "none"}, "notes_on_the_results": {"notes": ["The remaining notes are on the crystal's structure and ground state.", "Another structure of this formula, one built by analogy with a form of YIr₄B₄, in space group P4_2/n, lies 27 meV per atom below the crystal."]}, "run_times": {"this_property": ["Our DFT code, r²SCAN single point with Bader charges (18 atoms, 567 k-points): 28 s on 16 vCPUs (Intel Xeon)."]}}